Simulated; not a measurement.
{"formula": "Ti4C2AsSe", "space_group": "P-6m2", "property": "electric field gradients and quadrupole couplings", "method": {"name": "r²SCAN", "program": "dft", "known_error": "In our tests on 74 crystals, 83 quadrupole couplings of various elements lay typically 10% from the measured ones, and within 25% four times in five, though small ones can be far off."}, "notes": ["The gradients are for atoms at rest. Vzz is the tensor's principal value of largest size. A coupling is the size of eQVzz/h, for the isotope's tabulated quadrupole moment Q (Stone, IAEA, INDC(NDS)-0833, 2021). A site's number counts its element's sites in the structure's order."], "caution": "Some of these results are doubtful; see the notes after them.", "structure": {"cell": {"a": 3.237, "c": 11.759}, "sites": [["Ti", "2g", 0, 0, 0.3445], ["Ti", "2h", "1/3", "2/3", 0.1551], ["C", "2i", "2/3", "1/3", 0.2507], ["As", "1a", 0, 0, 0], ["Se", "1d", "1/3", "2/3", 0.5]], "relaxed_in": "r²SCAN", "starting_structure": "a calculated one from the Open Quantum Materials Database"}, "values": {"sites": {"Ti1": {"Vzz_1e21_V_per_m2": 0.8, "asymmetry": 0.0, "isotope": "49Ti", "quadrupole_coupling_size_MHz": 4.76, "highest_NQR_line_MHz": 1.02}, "Ti2": {"Vzz_1e21_V_per_m2": 0.14, "asymmetry": 0.0, "isotope": "49Ti", "quadrupole_coupling_size_MHz": 0.813, "highest_NQR_line_MHz": 0.174}, "C": {"Vzz_1e21_V_per_m2": 0.25, "asymmetry": 0.0}, "As": {"Vzz_1e21_V_per_m2": -9.13, "asymmetry": 0.0, "Vzz_axis": "along c", "isotope": "75As", "quadrupole_coupling_size_MHz": 68.7, "highest_NQR_line_MHz": 34.3}, "Se": {"Vzz_1e21_V_per_m2": 5.49, "asymmetry": 0.0}}}, "ground_state": {"method": "r²SCAN", "program": "dft", "energy_above_hull_meV_per_atom": 9, "magnetic_order": "none"}, "notes_on_the_results": {"notes": ["By Löwdin's projections, As's p orbital along the axis of Vzz holds 1.37 electrons, and the two across it 1.23 each on average. These counts move charge from anions to cations, so they compare only between sites with like neighbours, and to about 0.03 electron. In our tests an imbalance of under 0.2 electron followed the gradient poorly.", "At Ti1, Ti2, C and Se, a coarser mesh of k-points may change the gradient by up to a quarter, or by 0.04 × 10²¹ V/m² where it is small."]}, "run_times": {"this_property": ["r²SCAN single point with electric field gradients (8 atoms, 4,375 k-points): 15 s on 16 vCPUs (AMD EPYC).", "r²SCAN single point with electric field gradients (8 atoms, 2,400 k-points): 47 s on 4 vCPUs (AMD EPYC).", "r²SCAN single point (8 atoms, 1,125 k-points): 29 s on 4 vCPUs (AMD EPYC).", "Together these used 9.1 vCPU-minutes."]}}